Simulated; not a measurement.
{"formula": "Ga5As3S3", "space_group": "Pmm2", "property": "point defect", "of": {"defect": "interstitial H"}, "method": {"name": "HSE06 supercell at one k-point, with the atoms held where r²SCAN left them after a search in PBEsol, and corrected for its size", "program": "VASP 6.6.1, with our DFT code for the band gap and the permittivities, and pydefect 0.10.1 for the correction", "known_error": "Hydrogen's levels were 0.09 eV from measured ones on average in eight semiconductors."}, "notes": ["Charges from +1 to −1 were calculated, in a supercell of 55 atoms whose images lie 9.6 Å apart. There, at one mean-value k-point, away from Γ, VASP relaxed 14 defect structures with PBEsol, and then, with r²SCAN, the best at each charge that the defect held. A relaxation stops, often at its first step in the second functional, once it is predicted to gain under 4 meV more in the first or 8 meV in the second, and that gain is counted. One that runs out of steps may have up to 50 meV left. The size correction (after Kumagai and Oba) uses a static permittivity of 10.2 to 12.7 by axis.", "Only its likeliest places were calculated, so a lower one may have been missed. Only the nearest neighbours are listed, so longer bonds may be left out.", "The remaining notes are on the crystal's structure and ground state.", "The gap in r²SCAN is typically 20 to 30% too narrow, by our tests."], "caution": "Some of these results are doubtful; see the notes after them.", "values": {"host_band_gap_eV": 1.71, "stable_charges": [1, -1], "further_charges_may_be_stable": true, "transition_levels": [{"charges": "+1/-1", "above_valence_band_eV": 1.62, "below_conduction_band_eV": 0.09}]}, "structure": {"cell": {"a": 3.884, "b": 11.606, "c": 5.577}, "sites": [["Ga", "1a", 0, 0, 0], ["Ga", "2g", 0, 0.3454, 0.0274], ["Ga", "2h", 0.5, 0.1748, 0.5042], ["As", "1c", 0.5, 0, 0.2597], ["As", "2g", 0, 0.1767, 0.7627], ["S", "1b", 0, 0.5, 0.7964], ["S", "2h", 0.5, 0.3401, 0.2738]], "relaxed_in": "r²SCAN", "starting_structure": "a calculated one, made by putting other elements into a structure from the Materials Project or the Crystallography Open Database and relaxing it with the learned potential PET-OMat"}, "ground_state": {"method": "r²SCAN", "program": "our DFT code", "energy_above_hull_meV_per_atom": 20, "magnetic_order": "none"}, "notes_on_the_results": {"notes": ["VASP then ran HSE06 on three of the defect's structures and on the perfect cell, with the atoms held. Those are the states that were stable in r²SCAN or might become so, and the hybrid hasn't tested any other charge. The valence-band top is the perfect cell's highest level, moved by r²SCAN's step from its k-point to the true top, and the gap of 1.7 eV is HSE06's by our DFT code.", "As the Fermi level rises through the gap, the defect's charge goes from +1 to −1. (+1/−1) lies 1.62 eV above the valence-band top and 0.09 eV below the conduction-band bottom. It takes more than one electron at once, but there the charge 0 lies 0.07 eV higher by a hydrogen-like estimate, so near that a negative U isn't shown.", "Counting from the valence-band top, the study from r²SCAN's energies, in the same gap, has (+1/−1) at 1.47 eV.", "At a charge of +1, it has 1 S at 1.40 Å. At a charge of −1, it has 1 Ga at 1.61 Å.", "The level (+1/−1) lies so near the conduction-band bottom that the charge −1 may not be stable."]}, "run_times": {"this_property": ["Our DFT code, r²SCAN single point (11 atoms, 32 k-points): 12 s on 4 vCPUs (Intel Xeon).", "Our DFT code, HSE06 single point with band energies (11 atoms, 64 k-points, bands at 4 k-points): 1.8 min on 16 vCPUs (AMD EPYC).", "Our DFT code, r²SCAN single point with band energies (11 atoms, 72 k-points, bands at 4 k-points): 20 s on 4 vCPUs (Intel Xeon).", "Our DFT code, r²SCAN DFPT Γ-point phonons, permittivity and Born charges with their ground state (11 atoms, 100 k-points, further k-points of its own for the field's response): 2.2 min on 16 vCPUs (Intel Xeon).", "pydefect, finite-size charge corrections, 22 runs: 2 to 4 s each on 4 vCPUs (AMD EPYC), summing to 64 s.", "Its runs, timed or not, include those on the perfect crystal, and the semilocal search for the defect's structures."]}}